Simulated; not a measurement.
{"reaction": "ReO3Et → ReO3H + C2H4", "what": "β-Hydride elimination from Et in ethyltrioxorhenium, in the gas", "ligands": {"Et": "ethyl"}, "about": "Each species is calculated as one uncharged molecule in vacuum, in its lowest form found, whatever its form in a real solid, liquid or vapour. Molecules are chosen to fill series, and some have never been made.", "series": ["β-Hydride elimination from X in ReO3X, in the gas"], "method": {"program": "The DFT code, in Gaussian basis sets, with all electrons and scalar relativity (X2C).", "structures": "Shapes, conformers and spins were searched with the learned potential OrbMol-v2. The lowest few of each spin were then relaxed in PBE0-D3(BJ), which also gave the harmonic vibrations. That used x2c-TZVPPall on C and H, and the energies' basis on other atoms.", "energies": "Single points on those structures, each with a search for lower electronic states, in x2c-TZVPPall (quadruple zeta from K on) with added diffuse functions, and with no counterpoise correction. Open shells are unrestricted, and so is a singlet where that lowers it. Each species has the spin that is lowest in ωB97M-V, which is the main method. ωB97M(2) is a double hybrid.", "CCSD(T)": "On restricted Hartree–Fock orbitals, in x2c-TZVPPall, plus MP2's change on going to x2c-QZVPPall with added diffuse functions. Hf to Hg instead have cc-pwCVTZ-PP and cc-pwCVQZ-PP, with core potentials. The valence is correlated, with any shells just under it, and the rest is frozen. It isn't extrapolated to a complete basis.", "thermal_terms": "An ideal gas at 1 bar, of rigid rotors with PBE0-D3(BJ)'s unscaled harmonic vibrations. The entropy of modes under about 100 cm⁻¹ is damped by Grimme's formula. Only one conformer counts, so entropies and free energies of floppy molecules are rough. All the methods share these terms, and the spin–orbit shift.", "charges_and_bond_orders": "Intrinsic charges and spin populations come from the DFT code's own form of intrinsic atomic orbitals, and bond orders are Wiberg–Mayer indices in similar orbitals.", "spin_orbit_coupling": "Its shift is that of self-consistent two-component PBE0, in a triple-zeta basis with spin–orbit core potentials on heavy atoms. A light degenerate radical has its first-order lowering instead, and a free F, Cl or Br atom has its hydride's shift plus that lowering (an atom's from the DFT code's built-in PBE atom)."}, "check_against_measurements": "This kind of step is unchecked, as the check had no such case. On 16 measured enthalpies of reductive elimination (of H2, CH4, SiH4 or a halogen, mostly from groups 13 and 14), ωB97M-V is off by a mean of 11 kJ/mol (3.7%), and passes the marks that were set beforehand.", "check_of_the_search": "Of 139 random reactions that were searched again, with 2.5 times the effort and other random starts, 0 of 263 species and 2 of 32 saddles came out over 4 kJ/mol lower. The largest fall in a barrier was 41 kJ/mol (13%). The reaction enthalpies moved by a mean of 0.1 kJ/mol (0.04%). That leaves out 1 whose repeat hadn't ended.", "products_less_reactants": {"enthalpy_at_298_K_kJ_per_mol": {"ωB97M-V": 136.6, "PBE0-D3(BJ)": 156.6, "r²SCAN-D4": 152.1, "ωB97M(2)": 140.9, "CCSD(T)": 135.2}, "agreement": "The 5 values agree on its sign. They span 21 kJ/mol, or 16% of ωB97M-V's.", "its_parts_kJ_per_mol": {"ωB97M-V electronic energy": 151.3, "spin–orbit shift": 0.2, "PBE0-D3(BJ) zero-point energy": -16.9, "heating to 298 K": 2.0}, "PBE0-D3(BJ)_entropy_at_298_K_J_per_mol_K": 146, "ωB97M-V_Gibbs_energy_at_1_bar_kJ_per_mol": {"298 K": 93, "500 K": 63, "700 K": 33}, "D3(BJ)_dispersion's_part_of_PBE0's_value_kJ_per_mol": 10.4}, "barrier": {"path": "One step, in the reactant's spin, in which a hydrogen moves from the ligand's β carbon to the centre, through a four-membered ring. No other mechanism was searched, and one may be faster.", "search": "It's the lowest found in 16 tries with the learned potential OrbMol-v2, refined in PBE0-D3(BJ). It was followed downhill to both sides in PBE0-D3(BJ) too.", "check_against_measurements": "This reaction counts as unchecked, as the check had too few cases like it. A check on 9 measured activation energies (of β-hydride elimination from alkyls of B, Al and Ga, and of the decay of SiH4, Si2H6 and GeH4) missed its marks, as only 5 gave a saddle in PBE0. With ωB97M-V added for such saddles, 9 of the same cases give one, and ωB97M-V is off by a mean of 10 kJ/mol (6.3%), and most on Si2H6, whose saddle lies under its products. Its changes between like molecules are 83% off, and too few are clear for a verdict.", "from_the_separate_reactants_to_the_saddle_without_tunnelling": {"enthalpy_at_298_K_kJ_per_mol": {"ωB97M-V": 263.6, "PBE0-D3(BJ)": 253.1, "r²SCAN-D4": 241.9, "ωB97M(2)": 250.7, "CCSD(T)": 253.0}, "agreement": "The 5 values agree on its sign. They span 22 kJ/mol, or 8% of ωB97M-V's.", "its_parts_kJ_per_mol": {"ωB97M-V electronic energy": 275.0, "spin–orbit shift": 0.8, "PBE0-D3(BJ) zero-point energy": -10.0, "heating to 298 K": -2.1}, "PBE0-D3(BJ)_entropy_at_298_K_J_per_mol_K": -16, "ωB97M-V_Gibbs_energy_at_1_bar_kJ_per_mol": {"298 K": 268, "500 K": 271, "700 K": 275}, "D3(BJ)_dispersion's_part_of_PBE0's_value_kJ_per_mol": -1.0}, "saddle_in_PBE0-D3(BJ)": {"imaginary_wavenumber_cm⁻¹": 517, "breaking": [{"bond": "C–H", "length_Å": 1.513, "order": 0.38}, {"bond": "Re–C", "length_Å": 2.341, "order": 0.37}], "forming": [{"bond": "Re–H", "length_Å": 1.738, "order": 0.39}], "moving_hydrogen's_intrinsic_charge_e": -0.05, "centre's_intrinsic_charge_e": 1.89, "atoms_Å": "Re 0.000 0.000 0.000; O -0.797 -1.068 -1.054; O 1.489 0.373 -0.781; O -0.762 1.500 0.239; C 0.080 -1.102 2.180; C -1.241 -0.879 1.781; H 0.509 -2.098 2.118; H 1.111 -0.615 1.187; H 0.535 -0.473 2.940; H -1.810 -1.689 1.350; H -1.784 -0.037 2.185"}}, "rates": {"method": "Transition-state theory for this one path, with no tunnelling or recrossing. It's capped where the step or its reverse would outrun the collisions of hard spheres 5 Å across. It's the forward rate alone, in the high-pressure limit, so a small molecule at a reactor's pressure can be far slower, and a surface far faster. The rates aren't checked against measurements, and an error of 10 kJ/mol changes one 8-fold at 300 °C. The methods share their entropies, whose error can be tenfold too, and isn't in the spread.", "200 °C": {"log10_of_the_rate_per_s": {"ωB97M-V": -16.9, "PBE0-D3(BJ)": -15.8, "r²SCAN-D4": -14.5, "ωB97M(2)": -15.5, "CCSD(T)": -15.7}, "spread_across_methods_in_powers_of_ten": 2.4, "in_ωB97M-V": {"set_by": "the saddle", "ΔH_kJ_per_mol": 263, "log10_of_the_prefactor_of_exp(−ΔH/RT)_per_s": 12.1}}, "300 °C": {"log10_of_the_rate_per_s": {"ωB97M-V": -11.8, "PBE0-D3(BJ)": -10.8, "r²SCAN-D4": -9.8, "ωB97M(2)": -10.6, "CCSD(T)": -10.8}, "spread_across_methods_in_powers_of_ten": 2.0, "in_ωB97M-V": {"set_by": "the saddle", "ΔH_kJ_per_mol": 263, "log10_of_the_prefactor_of_exp(−ΔH/RT)_per_s": 12.2}}, "400 °C": {"log10_of_the_rate_per_s": {"ωB97M-V": -8.1, "PBE0-D3(BJ)": -7.3, "r²SCAN-D4": -6.4, "ωB97M(2)": -7.1, "CCSD(T)": -7.3}, "spread_across_methods_in_powers_of_ten": 1.7, "in_ωB97M-V": {"set_by": "the saddle", "ΔH_kJ_per_mol": 262, "log10_of_the_prefactor_of_exp(−ΔH/RT)_per_s": 12.2}}}, "species": [{"species": "ReO3Et", "name": "ethyltrioxorhenium", "formula": "C2H5O3Re", "spin": "singlet", "starts_relaxed": {"by the learned potential": 16, "by DFT, until clearly higher": 1}, "in_PBE0-D3(BJ)": {"bonds_to_the_centre": [{"ligand": "O", "count": 3, "distances_Å": {"Re–O": 1.692}, "bond_order": 1.61, "relaxed_force_constant_N_per_m": 915, "ligand's_intrinsic_charge_e": -0.6}, {"ligand": "Et", "count": 1, "distances_Å": {"Re–C": 2.073}, "bond_order": 0.83, "relaxed_force_constant_N_per_m": 255, "ligand's_intrinsic_charge_e": -0.17}], "angles_degrees": {"C–Re–O": [105, 106], "O–Re–O": [113]}, "centre's_charge_e": {"intrinsic": 1.96, "Bader": 2.68}, "dipole_moment_D": 3.55, "highest_filled_level_eV": -9.42, "orbital_gap_eV": 6.66, "zero_point_energy_kJ_per_mol": 196.9, "entropy_at_298_K_J_per_mol_K": 366, "strongest_harmonic_infrared_bands_[cm⁻¹,km/mol]": [[1026, 314], [1044, 24], [1071, 31], [1491, 16], [3052, 21]], "atoms_Å": "Re 0.000 0.000 0.000; O -1.375 -0.117 -0.978; O 1.410 -0.552 -0.755; O 0.178 1.516 0.729; C 0.830 -1.347 2.566; C -0.319 -1.317 1.569; H 0.605 -2.054 3.368; H 1.761 -1.662 2.094; H 0.993 -0.369 3.019; H -0.490 -2.294 1.107; H -1.260 -1.004 2.033"}}, {"species": "ReO3H", "name": "hydridotrioxorhenium", "formula": "HO3Re", "spin": "singlet", "starts_relaxed": {"by the learned potential": 16, "by DFT, until clearly higher": 3}, "in_PBE0-D3(BJ)": {"bonds_to_the_centre": [{"ligand": "O", "count": 3, "distances_Å": {"Re–O": 1.687}, "bond_order": 1.63, "relaxed_force_constant_N_per_m": 931, "ligand's_intrinsic_charge_e": -0.57}, {"ligand": "H", "count": 1, "distances_Å": {"Re–H": 1.666}, "bond_order": 0.76, "relaxed_force_constant_N_per_m": 270, "ligand's_intrinsic_charge_e": -0.17}], "angles_degrees": {"H–Re–O": [105], "O–Re–O": [114]}, "centre's_charge_e": {"intrinsic": 1.87, "Bader": 2.65}, "dipole_moment_D": 1.54, "highest_filled_level_eV": -10.14, "orbital_gap_eV": 6.73, "zero_point_energy_kJ_per_mol": 45.8, "entropy_at_298_K_J_per_mol_K": 293, "strongest_harmonic_infrared_bands_[cm⁻¹,km/mol]": [[248, 15], [712, 3], [1035, 332], [1085, 8], [2160, 10]], "atoms_Å": "Re 0.000 0.000 0.000; O -0.093 -1.125 -1.254; O -1.448 0.819 0.286; O 0.725 -0.602 1.399; H 1.049 1.169 -0.555"}}, {"species": "C2H4", "name": "ethylene", "formula": "C2H4", "smiles": "C=C", "spin": "singlet"}], "run_times": ["search over shapes, conformers and spins, with the learned potential OrbMol-v2, 3 runs (5 to 11 atoms): 14 to 41 s each on 4 vCPUs (AMD EPYC).", "PBE0-D3(BJ) relaxations and vibrations, in the DFT code (11 atoms): 169 s on 8 vCPUs (AMD EPYC).", "single points in four functionals, with PBE0's charges and bond orders, in the DFT code, 2 runs (11 atoms): 86 to 114 s each on 8 vCPUs (AMD EPYC).", "PBE0-D3(BJ) relaxations and vibrations, in the DFT code, 2 runs (5 to 6 atoms): 10 to 283 s each on 4 vCPUs (AMD EPYC).", "single points in four functionals, with PBE0's charges and bond orders, in the DFT code, 2 runs (5 to 6 atoms): 17 to 79 s each on 4 vCPUs (AMD EPYC).", "PBE0 single points without and with spin–orbit coupling, in the DFT code, 4 runs (5 to 11 atoms): 3 to 19 s each on 4 vCPUs (AMD EPYC).", "CCSD(T) in a triple-zeta basis, and MP2 in a quadruple-zeta one, in the DFT code, 2 runs (11 atoms): 99 to 106 s each on 16 vCPUs (AMD EPYC).", "CCSD(T) in a triple-zeta basis, and MP2 in a quadruple-zeta one, in the DFT code (5 atoms): 35 s on 8 vCPUs (AMD EPYC).", "CCSD(T) in a triple-zeta basis, and MP2 in a quadruple-zeta one, in the DFT code (6 atoms): 5 s on 4 vCPUs (AMD EPYC).", "search for the saddle point, with the learned potential OrbMol-v2 (11 atoms): 111 s on 4 vCPUs (AMD EPYC).", "PBE0-D3(BJ) saddle search and vibrations, in the DFT code (11 atoms): 447 s on 8 vCPUs (AMD EPYC)."]}